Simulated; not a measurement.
{"formula": "TiPt3Al2", "space_group": "Pmmm", "property": "relaxed structure and formation energy", "method": {"name": "r²SCAN", "program": "our DFT code", "known_error": "On alloys and other crystals with few anions or none in our tests, it missed measured formation enthalpies by 0.05 eV per atom and volumes by 1.5% on average. Its competing phases and elements may have used any of our builds. Put on one zero, their energies agreed within 0.13 meV per atom in nine of ten, but about one magnetic run in fifty ended in another state."}, "notes": ["DFT took every step of the relaxation. No distortion of lower symmetry was looked for, except any that an order of spins or orbitals brings, so the crystal may be unstable against one.", "The values with spin–orbit coupling rest on a further run, with no atom moved and the spins started along c. All the others leave it out. In our tests on six compounds, our DFT code and VASP differed by 0.01 eV per atom on average in the coupling's effect on the formation energy.", "The hull is built from a list of measured and predicted phases of these elements, in the same method. Most of those were relaxed by a learned potential and then loosely by DFT, which in a few left the potential's cell as it was.", "In our tests the cohesive energies of 22 transition metals missed by 0.4 eV per atom on average, and a compound carries its elements' errors in proportion.", "The states at the Fermi level are averaged over about 0.1 eV.", "A label such as Pt1 counts that element's sites, in the structure's order.", "The formation energy is relative to ω-Ti (lower in r²SCAN than its usual form), fcc Pt and fcc Al.", "Our list of phases has no other structure of this formula, so none was compared.", "r²SCAN can give a metal moments that are too large, or that the real one lacks, and can choose the wrong order."], "caution": "Some of these results are doubtful; see the notes after them.", "values": {"formation_energy_eV_per_atom": -1.024, "energy_above_hull_meV_per_atom": 51, "cohesive_energy_eV_per_atom": 5.84, "band_gap_eV": 0.0, "states_at_fermi_level_per_eV_per_atom": 0.41, "unenhanced_sommerfeld_coefficient_mJ_per_K2_per_mol_of_atoms": 0.96, "density_g_per_cm3": 12.84, "volume_Å3_per_atom": 14.81, "magnetic_order": "antiferromagnetic", "kind_of_order_is_decided_in_this_method": true, "net_moment_μB_per_formula_unit": 0.0, "formation_energy_with_spin_orbit_eV_per_atom": -0.998, "band_gap_with_spin_orbit_eV": 0.0, "states_at_fermi_level_with_spin_orbit_per_eV_per_atom": 0.41, "dimensions_of_bonding": 3, "is_polar": false, "nearest_neighbours_Å": {"Pt–Al": 2.61, "Ti–Ti": 2.76}, "neighbours": {"Ti": "4 Ti (1 at 2.76, 1 at 2.84 and 2 at 3.28 Å), 8 Pt (4 at 2.80 and 4 at 2.81 Å) and 2 Al at 3.27 Å", "Pt1": "8 Al at 2.67 Å and 4 Pt (2 at 2.80 and 2 at 3.04 Å)", "Pt2": "8 Al at 2.66 Å and 4 Pt (2 at 2.80 and 2 at 3.05 Å)", "Pt3": "4 Al at 2.61 Å, 3 Pt (2 at 2.80 and 1 at 3.04 Å) and 4 Ti at 2.80 Å", "Pt4": "4 Al at 2.61 Å, 3 Pt (2 at 2.80 and 1 at 3.05 Å) and 4 Ti at 2.81 Å", "Al": "8 Pt (4 at 2.61, 2 at 2.66 and 2 at 2.67 Å) and 2 Al at 2.79 and 2.81 Å"}, "lowest_mixture_of_other_formulas": [{"formula": "PtAl", "space_group": "P2_13", "share_of_atoms": 0.667, "formation_energy_eV_per_atom": -1.11, "structure_is_from": "the Materials Project"}, {"formula": "TiPt", "space_group": "P2_1/m", "share_of_atoms": 0.333, "formation_energy_eV_per_atom": -1.005, "structure_is_by_analogy": true}], "energy_above_that_mixture_meV_per_atom": 51}, "structure": {"cell": {"a": 3.277, "b": 5.598, "c": 9.689}, "sites": [["Ti", "2m", 0, 0.2464, 0], ["Pt", "1d", 0.5, 0, 0.5], ["Pt", "1h", 0.5, 0.5, 0.5], ["Pt", "2s", 0.5, 0, 0.1866], ["Pt", "2t", 0.5, 0.5, 0.1849], ["Al", "4u", 0, 0.2506, 0.338]], "relaxed_in": "r²SCAN", "before_relaxation": {"source": "a calculated one from the Alexandria database", "space_group": "P4/mmm", "cell": {"a": 3.04, "c": 9.806}, "sites": [["Ti", "1a", 0, 0, 0], ["Pt", "1d", 0.5, 0.5, 0.5], ["Pt", "2h", 0.5, 0.5, 0.1871], ["Al", "2g", 0, 0, 0.3392]]}}, "notes_on_the_results": {"notes": ["The crystal's relaxation began in space group P4/mmm with 6 atoms in the primitive cell, and didn't keep that symmetry.", "Started from a learned potential's guess instead, DFT relaxes the crystal into another form, which isn't clearly lower.", "Against the structure on which the magnetic orders were first compared, the lowest one's relaxation strains the crystal by up to 8.5% and shifts atoms by up to 0.04 Å."]}, "run_times": {"relaxation_and_ground_state": ["The learned potential PET-MAD, first guess at the structure, which DFT may not use (6 atoms): 9 s on 4 vCPUs (Intel Xeon).", "Our DFT code, r²SCAN single point, 22 runs: from 8 s (6 atoms, 384 k-points, light settings) to 45 s (12 atoms, 200 k-points, spin-polarised, light settings) on 4 vCPUs (Intel Xeon), summing to 7.7 min.", "Our DFT code, r²SCAN single point, 11 runs: from 9 s (12 atoms, 512 k-points, spin-polarised) to 59 s (24 atoms, 256 k-points, spin-polarised) on 16 vCPUs (Intel Xeon), summing to 4.7 min.", "Our DFT code, r²SCAN relaxation, 10 runs: from 10 s (6 atoms, 486 k-points, spin-polarised, 6 steps) to 2.5 min (24 atoms, 108 k-points, spin-polarised, 11 steps) on 16 vCPUs (Intel Xeon), summing to 9.2 min.", "Our DFT code, r²SCAN relaxation (6 atoms, 243 k-points, spin-polarised, 5 steps): 12 s on 4 vCPUs (Intel Xeon).", "Our DFT code, r²SCAN single point, 3 runs (12 atoms, spin-polarised, light settings): from 45 s (192 k-points) to 1.9 min (200 k-points) on 4 vCPUs (Intel Xeon), summing to 3.5 min.", "Our DFT code, r²SCAN single point with band energies (24 atoms, 256 k-points, bands at 132 k-points, spin-polarised): 98 s on 16 vCPUs (Intel Xeon).", "Our DFT code, r²SCAN single point with density of states (24 atoms, 81 k-points, 648-point k-mesh for the density of states, spin-polarised): 54 s on 16 vCPUs (Intel Xeon).", "Our DFT code, r²SCAN+SOC single point with density of states (24 atoms, 81 k-points, 648-point k-mesh for the density of states): 2.9 min on 16 vCPUs (Intel Xeon).", "Together these used 5.9 vCPU-hours."]}}